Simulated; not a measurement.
{"formula": "Sc8AsP3Se4", "space_group": "R-3m", "property": "optical response and colour of a metal", "method": {"name": "r²SCAN", "program": "dft", "known_error": "In our tests on 21 metals, its reflectance near 633 nm missed the measured one by 4 percentage points in the median, but by 19 to 28 in copper, TiN and AuAl₂, and in an earlier test by 38 in VN."}, "notes": ["The spectrum is that of independent particles, without local fields or spin–orbit coupling. The free electrons' damping isn't calculated, but taken as 0.1 eV. The transitions between bands are smeared by 0.1 eV, and their lifetimes, which would smooth peaks and dips, are left out.", "A reflectance is a flat surface's at normal incidence, and the colour is that of its mirror reflection in daylight. They and ε are means over polarisations. The film is free-standing and has that mean ε, and the sunlight is AM1.5G. The sphere is far smaller than the wavelength, and a value for a range is a mean over photon energy.", "The lowest plasmon is taken as the first energy at which ε₁ rises through zero with an ε₂ under 2, or under 5 if that zero is sharp. The strongest peak of energy loss can lie far higher."], "structure": {"cell": {"a": 7.614, "c": 18.972}, "sites": [["Sc", "6c", 0, 0, 0.2584], ["Sc", "18h", 0.1636, 0.8364, 0.5905], ["As", "3a", 0, 0, 0], ["P", "9e", 0.5, 0, 0], ["Se", "3b", 0, 0, 0.5], ["Se", "9d", 0.5, 0, 0.5]], "relaxed_in": "r²SCAN", "starting_structure": "a calculated one from the Alexandria database"}, "values": {"unscreened_plasma_energy_of_free_electrons_eV": 4.16, "least_unscreened_plasma_energy_over_polarisations_eV": 3.34, "polarisation_of_plasmon_and_onset": "across c", "lowest_plasmon_eV": 1.48, "interband_onset_eV": null, "width_of_clear_window_above_plasmon_eV": 0.0, "reflectance_percent": {"450 nm": 32, "550 nm": 28, "633 nm": 26, "650 nm": 25}, "permittivity_at_633_nm": {"ε1": 5.5, "ε2": 5.4}, "interband_ε2": {"0.5 eV": 4.1, "0.75 eV": 1.7, "1 eV": 3.1, "1.25 eV": 6.6, "1.5 eV": 3.9, "2 eV": 5.3, "3 eV": 7.9, "5 eV": 9.9}, "colour_CIELAB": {"L*": 60, "a*": -1, "b*": -6, "C*": 6}, "sunlight_absorbed_by_an_opaque_piece_percent": 59, "daylight_through_a_10_nm_film_percent": 54, "width_of_hyperbolic_range_eV": 0.18, "absorption_of_a_small_sphere_in_water_um2_per_um3": {"400 to 700 nm": 12, "700 to 1350 nm": 15}, "mean_interband_ε2_from_800_to_2500_nm": 4.0}, "ground_state": {"method": "r²SCAN", "program": "dft", "energy_above_hull_meV_per_atom": 12, "magnetic_order": "none"}, "notes_on_the_results": {"notes": ["The free electrons' plasma energy is 4.16 eV (4.5 across c and 3.3 along c). The plasmon is given for light polarised across c, where the crystal conducts best. With the transitions between bands, the lowest plasmon lies at 1.48 eV, where that polarisation's ε₁ rises through zero and ε₂, with the free electrons' part, is 2.7. With such a loss a zero counts only if its width is under a fifth of its energy, and this one's width is 0.27 eV, which depends on the assumed damping. By axis, the lowest plasmons are: 1.48 eV across c and 0.83 eV along c.", "Up to 8 eV, the mean ε₂ of the transitions between bands has local peaks of 7.5 at 1.2 eV and 9.9 at 5.0 eV. For light polarised across c, the ε₂ of the transitions between bands is already over 1 at 0.3 eV, the lowest energy that is looked at, so no onset is given. It is over 1 at the plasmon, so no clear window, in which it would stay under 1, opens there.", "At 633 nm, depending on the polarisation, it reflects 23% across c and 30% along c, a contrast of 6 points by the unrounded values.", "Between 0.5 and 5 eV, a small sphere of it in water absorbs with its most prominent peak at 1.34 eV, where its cross-section for each volume is 31 μm² per μm³ and ε is −2.8 + 3.3i for the polarisation that absorbs most. By 5 eV that cross-section has risen further, to 40. The sphere's plasmon needs ε₁ near −3.5 and a small ε₂.", "From 0.88 eV to 1.06 eV the crystal is hyperbolic: ε₁ is negative for one polarisation and positive for another, and in both larger in size than ε₂. The loss matters least at 0.96 eV, where ε is −14 + 3.9i across c and 9.1 + 4.2i along c. Its lower end is set by the positive ε₁, and just beyond it ε is 2.5 + 2.6i along c. Its upper end is set by the positive ε₁, and just beyond it ε is 13 + 13i along c."]}, "run_times": {"this_property": ["r²SCAN single point with independent-particle optics (16 atoms, 6×6×6 k-mesh, 224 bands, k·p interpolation between the k-points): 3.0 min on 4 vCPUs (AMD EPYC)."]}}